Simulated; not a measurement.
{"formula": "CaYAl3O7", "space_group": "P2_1", "property": "electronic permittivity and Born charges", "method": {"name": "HSE06 perturbation theory, with the ions held, on the structure from r²SCAN", "program": "dft", "known_error": "In our tests of HSE06 on 19 crystals without moments, the electronic permittivity was typically 2% from the measured one, and at worst 35% too low."}, "notes": ["The indices and the reflectance, at normal incidence, hold well below the gap and above the vibrations, and the polarisability is by Clausius and Mossotti's relation. A single permittivity is a mean over directions, and the single index and the reflectance follow from the mean electronic permittivity. The principal indices are listed lowest first, and the birefringence is their spread.", "Tensors have x along a and y in the plane of a and b, and a Born tensor is that of the atom at its site's listed position, with a row for each direction of the field. An element's sites are numbered in the structure's order.", "The structure's stability wasn't tested in HSE06.", "The remaining notes are on the crystal's structure and ground state.", "The gap in r²SCAN is typically 20 to 30% too narrow, by our tests."], "caution": "The crystal's structure or ground state is in some doubt; see the notes after the results.", "structure": {"cell": {"a": 5.044, "b": 7.675, "c": 7.693, "beta": 90.68}, "sites": [["Ca", "2a", 0.0224, 0, 0.0817], ["Y", "2a", 0.0063, 0.6798, 0.4053], ["Al", "2a", 0.4621, 0.1967, 0.8902], ["Al", "2a", 0.4545, 0.4851, 0.6027], ["Al", "2a", 0.5007, 0.8398, 0.7414], ["O", "2a", 0.2028, 0.9839, 0.4044], ["O", "2a", 0.1964, 0.6991, 0.1276], ["O", "2a", 0.2769, 0.4216, 0.4126], ["O", "2a", 0.2976, 0.0064, 0.8197], ["O", "2a", 0.3068, 0.3491, 0.7543], ["O", "2a", 0.3019, 0.6874, 0.6325], ["O", "2a", 0.3246, 0.2351, 0.093]], "relaxed_in": "r²SCAN", "starting_structure": "a calculated one from the Materials Project"}, "values": {"electronic_permittivity": 2.97, "refractive_index": 1.72, "principal_refractive_indices": [1.716, 1.726, 1.726], "birefringence": 0.01, "reflectance_below_the_gap": 0.07, "electronic_polarisability_Å3_per_formula_unit": 14.1, "electronic_permittivity_tensor": [[2.95, 0, 0.01], [0, 2.98, 0], [0.01, 0, 2.98]], "born_charges_e": [{"site": "Ca", "mean": 2.43, "tensor": [[2.31, 0.14, -0.05], [0.14, 2.42, -0.26], [-0.05, -0.34, 2.57]]}, {"site": "Y", "mean": 3.64, "tensor": [[3.62, -0.03, 0.13], [-0.04, 3.7, -0.34], [0.16, -0.26, 3.6]]}, {"site": "Al1", "mean": 2.45, "tensor": [[2.56, 0, 0.03], [0.04, 2.27, 0.05], [-0.12, 0.03, 2.51]]}, {"site": "Al2", "mean": 2.45, "tensor": [[2.65, 0, 0], [-0.02, 2.44, -0.02], [0, -0.02, 2.24]]}, {"site": "Al3", "mean": 2.63, "tensor": [[2.38, 0.01, -0.02], [-0.03, 2.75, -0.02], [0.09, 0.01, 2.76]]}, {"site": "O1", "mean": -2.02, "tensor": [[-2.18, 0.03, 0.15], [0.02, -2.11, -0.3], [0.12, -0.28, -1.78]]}, {"site": "O2", "mean": -2.0, "tensor": [[-2.14, 0.01, 0.22], [0, -1.73, -0.02], [0.19, -0.05, -2.13]]}, {"site": "O3", "mean": -1.9, "tensor": [[-1.9, 0.21, 0.17], [0.24, -1.97, -0.04], [0.11, -0.01, -1.85]]}, {"site": "O4", "mean": -1.89, "tensor": [[-1.78, 0.19, 0.01], [0.14, -2.02, -0.1], [0.07, -0.08, -1.86]]}, {"site": "O5", "mean": -1.96, "tensor": [[-1.99, -0.1, -0.1], [-0.09, -1.95, 0.25], [-0.05, 0.24, -1.95]]}, {"site": "O6", "mean": -1.92, "tensor": [[-1.87, -0.1, -0.45], [-0.06, -2.03, -0.15], [-0.45, -0.16, -1.87]]}, {"site": "O7", "mean": -1.89, "tensor": [[-1.66, -0.2, -0.11], [-0.23, -1.78, -0.2], [-0.05, -0.22, -2.24]]}]}, "ground_state": {"method": "r²SCAN", "program": "dft", "energy_above_hull_meV_per_atom": 30, "magnetic_order": "none"}, "notes_on_the_results": {"notes": ["The remaining notes are on the crystal's structure and ground state.", "Learned potentials relaxed some other structures of this formula and put them higher, and DFT didn't calculate them, so one may still be lower."]}, "run_times": {"this_property": ["HSE06 single point (24 atoms, 8 k-points): 12 s on 16 vCPUs (AMD EPYC).", "HSE06 DFPT permittivity and Born charges with their ground state (24 atoms, 8 k-points, further k-points of its own for the field's response): 58 s on 16 vCPUs (AMD EPYC).", "Together these used 19 vCPU-minutes."]}}